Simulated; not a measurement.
{"material": "amorphous Be₀.₉Ba₀.₁O₁ on 4H-SiC", "family": "amorphous insulators on GaN and silicon carbide", "design": {"channel": "4H-SiC", "host": "Be", "guest": "Ba", "share": 0.1, "nitrogen": 0}, "what": "one periodic stack of amorphous Be₀.₉Ba₀.₁O₁ and 4H-SiC(0001), with two interfaces", "formula": "Ba7Be59C120H24O78Si120", "method": "Quenched from the melt with the learned potential PET-MAD, and partly relaxed in r²SCAN with the channel's inner planes held. The barriers use this stack's line-up, HSE06 edges for the channel, and dielectric-dependent PBE0 edges for the vibrating glass. The channel is two mirrored halves, whose backs are capped with hydrogen and face each other across a gap.", "check_against_measurements": {"summary": "Barriers for holes were compared with 18 photoemission values from three groups, mostly of simple oxides on GaN. A change of insulator within one group's values was 0.63 eV off, against 1.03 eV for predicting no change, but among the metal oxides alone it was hardly better than predicting no change. Barriers for electrons failed the same check (1.6 eV off, no better than no change), and oxynitrides, the interface's own dipole and the other properties are unchecked.", "properties": {"barrier for holes": {"bar": "missed, with an error in a change of 0.63 eV, where 0.5 was allowed and predicting no change gives 1.03", "least_change_taken_as_resolved": "0.65 eV"}}, "failed": {"barrier for electrons": "an error in a change of 1.63 eV, against a bar of 0.50 and 1.60 for predicting no change"}}, "known_limit": "Against 12 measured cases on GaN and SiC, ten of this method's conduction edges were within about 0.8 eV, as often high as low. MgO's was about 3 eV too low, and that of an oxide of Al and Ti 1.5 eV too high. So a change in the barrier for electrons between insulators was no better than predicting none.", "caveats": ["By our own rule, a cell is partly crystallised if its cations' strongest Bragg peak is over half a perfect crystal's. Glassy ones have 0.15 to 0.4 of it, and some lie between.", "The hybrid's gaps of these glasses can miss those of real films by about 2 eV either way. Silica's is 9.9 eV against a measured 8.9 (Afanas'ev and Stesmans, 2000), and MgO's barriers on GaN are 2.3 eV for holes and 0.1 for electrons, against a measured 1.2 and 2.8 (Supardan and colleagues, 2019)."], "quench_ps": 13.8, "partly_crystallised": false, "strongest_bragg_peak_of_the_cations": 0.212, "barriers_ev": {"electrons": 2.02, "holes": 2.275}, "r2scan_gap_at_one_k_point_ev": 1.952, "largest_force_left_ev_angstrom": 0.049, "structure_from_learned_potential": {"lattice_angstrom": [[9.228, 5.328, 0.0], [-9.228, 5.328, 0.0], [0.0, 0.0, 45.817]], "sites_fractional": [["Si", 0.9985, 0.5005, 0.5907], ["Si", 0.1657, 0.8358, 0.5983], ["Si", 0.0003, 0.0046, 0.5983], ["Si", 0.1698, 0.332, 0.599], ["Si", 0.3373, 0.6679, 0.5985], ["Si", 0.3343, 0.1721, 0.598], ["Si", 0.5006, 0.5004, 0.597], ["Si", 0.6633, 0.837, 0.5987], ["Si", 0.4926, 0.0007, 0.5986], ["Si", 0.6648, 0.338, 0.5988], ["Si", 0.8313, 0.6708, 0.5992], ["Si", 0.8245, 0.1605, 0.6], ["C", 0.1678, 0.6673, 0.5851], ["C", 0.3293, 0.002, 0.5841], ["C", 0.1661, 0.1683, 0.5836], ["C", 0.3319, 0.4996, 0.5845], ["C", 0.4978, 0.836, 0.5841], ["C", 0.5011, 0.3357, 0.5832], ["C", 0.6655, 0.6703, 0.5847], ["C", 0.8311, 0.0001, 0.5846], ["C", 0.6633, 0.1686, 0.5856], ["C", 0.8332, 0.5035, 0.5842], ["C", 0.9985, 0.8347, 0.5854], ["C", 0.9979, 0.3309, 0.5869], ["Si", 0.1677, 0.6676, 0.5426], ["Si", 0.3327, 0.0009, 0.5432], ["Si", 0.167, 0.167, 0.5431], ["Si", 0.3334, 0.4996, 0.5433], ["Si", 0.5, 0.8339, 0.5433], ["Si", 0.4999, 0.3332, 0.5429], ["Si", 0.6665, 0.6678, 0.5434], ["Si", 0.8323, 0.9995, 0.5435], ["Si", 0.6653, 0.1664, 0.5439], ["Si", 0.8325, 0.5006, 0.5425], ["Si", 0.9996, 0.8341, 0.5437], ["Si", 0.9995, 0.3317, 0.5432], ["C", 0.1667, 0.5, 0.5296], ["C", 0.3333, 0.8333, 0.5296], ["C", 0.1667, 1.0, 0.5296], ["C", 0.3333, 0.3333, 0.5296], ["C", 0.5, 0.6667, 0.5296], ["C", 0.5, 0.1667, 0.5296], ["C", 0.6667, 0.5, 0.5296], ["C", 0.8333, 0.8333, 0.5296], ["C", 0.6667, 1.0, 0.5296], ["C", 0.8333, 0.3333, 0.5296], ["C", 0.0, 0.6667, 0.5296], ["C", 0.0, 0.1667, 0.5296], ["Si", 0.1667, 0.5, 0.4882], ["Si", 0.3333, 0.8333, 0.4882], ["Si", 0.1667, 1.0, 0.4882], ["Si", 0.3333, 0.3333, 0.4882], ["Si", 0.5, 0.6667, 0.4882], ["Si", 0.5, 0.1667, 0.4882], ["Si", 0.6667, 0.5, 0.4882], ["Si", 0.8333, 0.8333, 0.4882], ["Si", 0.6667, 1.0, 0.4882], ["Si", 0.8333, 0.3333, 0.4882], ["Si", 0.0, 0.6667, 0.4882], ["Si", 0.0, 0.1667, 0.4882], ["C", 0.1667, 0.6667, 0.4745], ["C", 0.3333, 0.0, 0.4745], ["C", 0.1667, 0.1667, 0.4745], ["C", 0.3333, 0.5, 0.4745], ["C", 0.5, 0.8333, 0.4745], ["C", 0.5, 0.3333, 0.4745], ["C", 0.6667, 0.6667, 0.4745], ["C", 0.8333, 0.0, 0.4745], ["C", 0.6667, 0.1667, 0.4745], ["C", 0.8333, 0.5, 0.4745], ["C", 0.0, 0.8333, 0.4745], ["C", 0.0, 0.3333, 0.4745], ["Si", 0.1667, 0.6667, 0.4333], ["Si", 0.3333, 0.0, 0.4333], ["Si", 0.1667, 0.1667, 0.4333], ["Si", 0.3333, 0.5, 0.4333], ["Si", 0.5, 0.8333, 0.4333], ["Si", 0.5, 0.3333, 0.4333], ["Si", 0.6667, 0.6667, 0.4333], ["Si", 0.8333, 0.0, 0.4333], ["Si", 0.6667, 0.1667, 0.4333], ["Si", 0.8333, 0.5, 0.4333], ["Si", 0.0, 0.8333, 0.4333], ["Si", 0.0, 0.3333, 0.4333], ["C", 1.0, 0.5, 0.4196], ["C", 0.1667, 0.8333, 0.4196], ["C", 0.0, 0.0, 0.4196], ["C", 0.1667, 0.3333, 0.4196], ["C", 0.3333, 0.6667, 0.4196], ["C", 0.3333, 0.1667, 0.4196], ["C", 0.5, 0.5, 0.4196], ["C", 0.6667, 0.8333, 0.4196], ["C", 0.5, 1.0, 0.4196], ["C", 0.6667, 0.3333, 0.4196], ["C", 0.8333, 0.6667, 0.4196], ["C", 0.8333, 0.1667, 0.4196], ["Si", 1.0, 0.5, 0.3783], ["Si", 0.1667, 0.8333, 0.3783], ["Si", 0.0, 0.0, 0.3783], ["Si", 0.1667, 0.3333, 0.3783], ["Si", 0.3333, 0.6667, 0.3783], ["Si", 0.3333, 0.1667, 0.3783], ["Si", 0.5, 0.5, 0.3783], ["Si", 0.6667, 0.8333, 0.3783], ["Si", 0.5, 1.0, 0.3783], ["Si", 0.6667, 0.3333, 0.3783], ["Si", 0.8333, 0.6667, 0.3783], ["Si", 0.8333, 0.1667, 0.3783], ["C", 0.1667, 0.6667, 0.3645], ["C", 0.3333, 0.0, 0.3645], ["C", 0.1667, 0.1667, 0.3645], ["C", 0.3333, 0.5, 0.3645], ["C", 0.5, 0.8333, 0.3645], ["C", 0.5, 0.3333, 0.3645], ["C", 0.6667, 0.6667, 0.3645], ["C", 0.8333, 0.0, 0.3645], ["C", 0.6667, 0.1667, 0.3645], ["C", 0.8333, 0.5, 0.3645], ["C", 0.0, 0.8333, 0.3645], ["C", 0.0, 0.3333, 0.3645], ["H", 0.1667, 0.6667, 0.3412], ["H", 0.3333, 0.0, 0.3412], ["H", 0.1667, 0.1667, 0.3412], ["H", 0.3333, 0.5, 0.3412], ["H", 0.5, 0.8333, 0.3412], ["H", 0.5, 0.3333, 0.3412], ["H", 0.6667, 0.6667, 0.3412], ["H", 0.8333, 0.0, 0.3412], ["H", 0.6667, 0.1667, 0.3412], ["H", 0.8333, 0.5, 0.3412], ["H", 0.0, 0.8333, 0.3412], ["H", 0.0, 0.3333, 0.3412], ["Si", 0.0068, 0.504, 0.9993], ["Si", 0.1706, 0.8358, 0.0001], ["Si", 0.0025, 0.0093, 0.9996], ["Si", 0.1668, 0.3354, 0.0013], ["Si", 0.3321, 0.6639, 0.0016], ["Si", 0.3373, 0.1696, 0.0001], ["Si", 0.5011, 0.4983, 0.9988], ["Si", 0.676, 0.8379, 0.9988], ["Si", 0.4974, 0.997, 0.0014], ["Si", 0.6647, 0.3298, 0.0005], ["Si", 0.8418, 0.6671, 0.9981], ["Si", 0.83, 0.1706, 0.9998], ["C", 0.1685, 0.6687, 0.0149], ["C", 0.3335, 0.0018, 0.0142], ["C", 0.1696, 0.1695, 0.0136], ["C", 0.3358, 0.4997, 0.0137], ["C", 0.5041, 0.8311, 0.0132], ["C", 0.5025, 0.3358, 0.0143], ["C", 0.6715, 0.6674, 0.0112], ["C", 0.8354, 0.0047, 0.0135], ["C", 0.6636, 0.165, 0.0147], ["C", 0.8361, 0.4991, 0.0123], ["C", 0.0019, 0.8382, 0.0124], ["C", 0.0, 0.3354, 0.0137], ["Si", 0.1667, 0.6669, 0.0554], ["Si", 0.3332, 0.0003, 0.0551], ["Si", 0.167, 0.1668, 0.055], ["Si", 0.334, 0.4998, 0.0551], ["Si", 0.5012, 0.8329, 0.0549], ["Si", 0.5004, 0.3338, 0.0551], ["Si", 0.6677, 0.6667, 0.054], ["Si", 0.8335, 0.0007, 0.0548], ["Si", 0.666, 0.1665, 0.0553], ["Si", 0.834, 0.5, 0.0544], ["Si", 0.0, 0.8343, 0.0544], ["Si", 0.9997, 0.3339, 0.0549], ["C", 0.1667, 0.5, 0.0686], ["C", 0.3333, 0.8333, 0.0686], ["C", 0.1667, 1.0, 0.0686], ["C", 0.3333, 0.3333, 0.0686], ["C", 0.5, 0.6667, 0.0686], ["C", 0.5, 0.1667, 0.0686], ["C", 0.6667, 0.5, 0.0686], ["C", 0.8333, 0.8333, 0.0686], ["C", 0.6667, 1.0, 0.0686], ["C", 0.8333, 0.3333, 0.0686], ["C", 0.0, 0.6667, 0.0686], ["C", 0.0, 0.1667, 0.0686], ["Si", 0.1667, 0.5, 0.1099], ["Si", 0.3333, 0.8333, 0.1099], ["Si", 0.1667, 1.0, 0.1099], ["Si", 0.3333, 0.3333, 0.1099], ["Si", 0.5, 0.6667, 0.1099], ["Si", 0.5, 0.1667, 0.1099], ["Si", 0.6667, 0.5, 0.1099], ["Si", 0.8333, 0.8333, 0.1099], ["Si", 0.6667, 1.0, 0.1099], ["Si", 0.8333, 0.3333, 0.1099], ["Si", 0.0, 0.6667, 0.1099], ["Si", 0.0, 0.1667, 0.1099], ["C", 0.1667, 0.6667, 0.1237], ["C", 0.3333, 0.0, 0.1237], ["C", 0.1667, 0.1667, 0.1237], ["C", 0.3333, 0.5, 0.1237], ["C", 0.5, 0.8333, 0.1237], ["C", 0.5, 0.3333, 0.1237], ["C", 0.6667, 0.6667, 0.1237], ["C", 0.8333, 0.0, 0.1237], ["C", 0.6667, 0.1667, 0.1237], ["C", 0.8333, 0.5, 0.1237], ["C", 0.0, 0.8333, 0.1237], ["C", 0.0, 0.3333, 0.1237], ["Si", 0.1667, 0.6667, 0.1649], ["Si", 0.3333, 0.0, 0.1649], ["Si", 0.1667, 0.1667, 0.1649], ["Si", 0.3333, 0.5, 0.1649], ["Si", 0.5, 0.8333, 0.1649], ["Si", 0.5, 0.3333, 0.1649], ["Si", 0.6667, 0.6667, 0.1649], ["Si", 0.8333, 0.0, 0.1649], ["Si", 0.6667, 0.1667, 0.1649], ["Si", 0.8333, 0.5, 0.1649], ["Si", 0.0, 0.8333, 0.1649], ["Si", 0.0, 0.3333, 0.1649], ["C", 1.0, 0.5, 0.1785], ["C", 0.1667, 0.8333, 0.1785], ["C", 0.0, 0.0, 0.1785], ["C", 0.1667, 0.3333, 0.1785], ["C", 0.3333, 0.6667, 0.1785], ["C", 0.3333, 0.1667, 0.1785], ["C", 0.5, 0.5, 0.1785], ["C", 0.6667, 0.8333, 0.1785], ["C", 0.5, 1.0, 0.1785], ["C", 0.6667, 0.3333, 0.1785], ["C", 0.8333, 0.6667, 0.1785], ["C", 0.8333, 0.1667, 0.1785], ["Si", 1.0, 0.5, 0.2198], ["Si", 0.1667, 0.8333, 0.2198], ["Si", 0.0, 0.0, 0.2198], ["Si", 0.1667, 0.3333, 0.2198], ["Si", 0.3333, 0.6667, 0.2198], ["Si", 0.3333, 0.1667, 0.2198], ["Si", 0.5, 0.5, 0.2198], ["Si", 0.6667, 0.8333, 0.2198], ["Si", 0.5, 1.0, 0.2198], ["Si", 0.6667, 0.3333, 0.2198], ["Si", 0.8333, 0.6667, 0.2198], ["Si", 0.8333, 0.1667, 0.2198], ["C", 0.1667, 0.6667, 0.2336], ["C", 0.3333, 0.0, 0.2336], ["C", 0.1667, 0.1667, 0.2336], ["C", 0.3333, 0.5, 0.2336], ["C", 0.5, 0.8333, 0.2336], ["C", 0.5, 0.3333, 0.2336], ["C", 0.6667, 0.6667, 0.2336], ["C", 0.8333, 0.0, 0.2336], ["C", 0.6667, 0.1667, 0.2336], ["C", 0.8333, 0.5, 0.2336], ["C", 0.0, 0.8333, 0.2336], ["C", 0.0, 0.3333, 0.2336], ["H", 0.1667, 0.6667, 0.2569], ["H", 0.3333, 0.0, 0.2569], ["H", 0.1667, 0.1667, 0.2569], ["H", 0.3333, 0.5, 0.2569], ["H", 0.5, 0.8333, 0.2569], ["H", 0.5, 0.3333, 0.2569], ["H", 0.6667, 0.6667, 0.2569], ["H", 0.8333, 0.0, 0.2569], ["H", 0.6667, 0.1667, 0.2569], ["H", 0.8333, 0.5, 0.2569], ["H", 0.0, 0.8333, 0.2569], ["H", 0.0, 0.3333, 0.2569], ["O", 0.4979, 0.4759, 0.9631], ["O", 0.6583, 0.5119, 0.6815], ["Be", 0.8695, 0.9517, 0.9414], ["O", 0.8024, 0.5739, 0.7887], ["O", 0.4875, 0.6482, 0.6799], ["O", 0.4792, 0.5378, 0.7254], ["Be", 0.081, 0.1614, 0.6518], ["Ba", 0.3704, 0.055, 0.9183], ["Be", 0.2976, 0.9328, 0.7152], ["O", 0.7087, 0.8549, 0.9625], ["O", 0.2552, 0.2738, 0.7325], ["O", 0.2963, 0.7144, 0.8892], ["O", 0.0879, 0.1484, 0.6843], ["Be", 0.0437, 0.6821, 0.9499], ["Be", 0.1841, 0.3419, 0.8997], ["O", 0.0351, 0.525, 0.9631], ["Be", 0.0941, 0.4554, 0.7601], ["Be", 0.4513, 0.8269, 0.8948], ["Be", 0.8832, 0.5391, 0.8675], ["Ba", 0.6166, 0.2718, 0.7719], ["O", 0.7694, 0.4299, 0.889], ["O", 0.7317, 0.7736, 0.8727], ["Be", 0.6323, 0.444, 0.8965], ["O", 0.2999, 0.9628, 0.6807], ["O", 0.1705, 0.8239, 0.9648], ["Be", 0.4195, 0.4768, 0.8661], ["O", 0.9072, 0.8539, 0.9203], ["O", 0.0924, 0.4134, 0.8333], ["Be", 0.4931, 0.9029, 0.7511], ["O", 0.2025, 0.748, 0.719], ["Be", 0.6966, 0.002, 0.6519], ["O", 0.6731, 0.1751, 0.9163], ["O", 0.4997, 0.8298, 0.8202], ["Be", 0.829, 0.5136, 0.8162], ["Be", 0.3463, 0.7569, 0.8016], ["O", 0.1406, 0.9736, 0.8878], ["Be", 0.0277, 0.6537, 0.7275], ["O", 0.5496, 0.8279, 0.7261], ["Ba", 0.5475, 0.2021, 0.6777], ["O", 0.8117, 0.1791, 0.9649], ["Be", 0.8325, 0.9113, 0.89], ["O", 0.1797, 0.3194, 0.635], ["Be", 0.7114, 0.6444, 0.8489], ["O", 0.2424, 0.3085, 0.8078], ["Be", 0.3133, 0.5907, 0.9029], ["O", 0.3588, 0.7775, 0.7687], ["Be", 0.5035, 0.5036, 0.6895], ["O", 0.4928, 0.8324, 0.9264], ["O", 0.6768, 0.7046, 0.8195], ["Be", 0.2219, 0.389, 0.8362], ["Be", 0.9037, 0.1466, 0.8556], ["O", 0.1177, 0.842, 0.7859], ["O", 0.4707, 0.9948, 0.6339], ["O", 0.3512, 0.6677, 0.6339], ["O", 0.9281, 0.5558, 0.701], ["O", 0.8092, 0.1393, 0.6348], ["Be", 0.819, 0.6408, 0.7559], ["O", 0.0753, 0.0892, 0.7715], ["Be", 0.1086, 0.1961, 0.9478], ["Be", 0.355, 0.3413, 0.6463], ["Be", 0.4071, 0.8151, 0.9538], ["O", 0.4801, 0.9727, 0.9663], ["Be", 0.2398, 0.6757, 0.7456], ["O", 0.6777, 0.5986, 0.9183], ["O", 0.5166, 0.4729, 0.7822], ["O", 0.0075, 0.0203, 0.6335], ["Ba", 0.1607, 0.5498, 0.6789], ["O", 0.4061, 0.5411, 0.832], ["Be", 0.1183, 0.7019, 0.7879], ["Be", 0.5326, 0.6971, 0.8249], ["Be", 0.4997, 0.7035, 0.6491], ["O", 0.8737, 0.667, 0.9625], ["Be", 0.1167, 0.2374, 0.7852], ["Be", 0.1172, 0.5643, 0.8391], ["Be", 0.1615, 0.4874, 0.9501], ["Be", 0.5, 0.3241, 0.9524], ["O", 0.6729, 0.3701, 0.6334], ["O", 0.4509, 0.5777, 0.9011], ["Ba", 0.9931, 0.9067, 0.8231], ["O", 0.5548, 0.9545, 0.877], ["O", 0.3513, 0.1859, 0.9647], ["Be", 0.7699, 0.5237, 0.7054], ["Be", 0.5098, 0.6872, 0.7122], ["Be", 0.967, 0.3217, 0.8105], ["Be", 0.602, 0.9866, 0.8019], ["Be", 0.0407, 0.8474, 0.907], ["Be", 0.3177, 0.438, 0.7351], ["O", 0.1963, 0.6817, 0.8153], ["Be", 0.3969, 0.4361, 0.8044], ["O", 0.8761, 0.1534, 0.823], ["O", 0.1753, 0.8295, 0.6335], ["O", 0.2544, 0.3564, 0.8693], ["O", 0.7715, 0.9826, 0.9144], ["Be", 0.1326, 0.667, 0.8919], ["O", 0.5006, 0.4945, 0.6329], ["Be", 0.7089, 0.2165, 0.9486], ["O", 0.0605, 0.7175, 0.9156], ["O", 0.652, 0.0168, 0.682], ["O", 0.3427, 0.1958, 0.633], ["O", 0.6441, 0.8415, 0.6349], ["Be", 0.6797, 0.5154, 0.6474], ["Be", 0.5108, 0.5004, 0.9277], ["O", 0.6436, 0.3081, 0.9644], ["Ba", 0.0177, 0.8551, 0.6771], ["O", 0.1283, 0.1951, 0.9153], ["Be", 0.1877, 0.1226, 0.7469], ["Be", 0.0907, 0.086, 0.8896], ["O", 0.158, 0.3415, 0.9653], ["Be", 0.0988, 0.8729, 0.7544], ["O", 0.8159, 0.6582, 0.6343], ["O", 0.366, 0.353, 0.6801], ["Be", 0.5503, 0.9466, 0.7066], ["O", 0.0708, 0.5889, 0.7615], ["O", 0.8386, 0.6085, 0.8434], ["Be", 0.59, 0.5466, 0.7492], ["O", 0.1785, 0.4673, 0.9168], ["Be", 0.8148, 0.6973, 0.9341], ["O", 0.4659, 0.0016, 0.726], ["Be", 0.3196, 0.9291, 0.65], ["Be", 0.7632, 0.2881, 0.8925], ["O", 0.7105, 0.7069, 0.7605], ["O", 0.6289, 0.0139, 0.7707], ["Be", 0.6193, 0.6435, 0.8906], ["O", 0.9547, 0.0502, 0.8708], ["O", 0.0289, 0.3184, 0.7781], ["O", 0.601, 0.091, 0.8255], ["O", 0.3207, 0.6559, 0.9655], ["O", 0.003, 0.044, 0.9636], ["Be", 0.538, 0.9557, 0.8447], ["Be", 0.7006, 0.0684, 0.8955], ["Ba", 0.8252, 0.981, 0.7452], ["O", 0.2237, 0.5105, 0.7376], ["O", 0.8032, 0.1981, 0.8711], ["O", 0.2084, 0.0001, 0.7345], ["O", 0.4972, 0.3442, 0.9181], ["Be", 0.6778, 0.622, 0.7912], ["O", 0.5811, 0.5045, 0.8679], ["O", 0.7008, 0.4917, 0.7364], ["Be", 0.2327, 0.2471, 0.6985], ["Be", 0.6465, 0.8945, 0.9357], ["Be", 0.7641, 0.2106, 0.8334], ["O", 0.0427, 0.5835, 0.8663], ["O", 0.9614, 0.7513, 0.7385], ["O", 0.8297, 0.3653, 0.8169]]}, "structure_after_r2scan": {"lattice_angstrom": [[9.228, 5.328, 0.0], [-9.228, 5.328, 0.0], [0.0, 0.0, 45.817]], "sites_fractional": [["Si", 0.9982, 0.4989, 0.5907], ["Si", 0.1656, 0.8338, 0.5982], ["Si", 0.0001, 0.0017, 0.5983], ["Si", 0.169, 0.3295, 0.5991], ["Si", 0.3363, 0.6648, 0.5989], ["Si", 0.3344, 0.1701, 0.598], ["Si", 0.4987, 0.4994, 0.597], ["Si", 0.6633, 0.8334, 0.5988], ["Si", 0.4928, 0.9981, 0.5987], ["Si", 0.6656, 0.3358, 0.5986], ["Si", 0.8328, 0.6682, 0.5991], ["Si", 0.823, 0.1568, 0.6002], ["C", 0.1676, 0.6657, 0.585], ["C", 0.3299, 0.0005, 0.5842], ["C", 0.1659, 0.1662, 0.5837], ["C", 0.3303, 0.4975, 0.5841], ["C", 0.4978, 0.8336, 0.5843], ["C", 0.5013, 0.3349, 0.5836], ["C", 0.6661, 0.6676, 0.5849], ["C", 0.8311, 0.9977, 0.5846], ["C", 0.6631, 0.1665, 0.5856], ["C", 0.833, 0.5012, 0.5839], ["C", 0.9987, 0.8329, 0.5852], ["C", 0.9969, 0.3287, 0.5872], ["Si", 0.1677, 0.6672, 0.5427], ["Si", 0.3326, 0.0007, 0.5434], ["Si", 0.1671, 0.1667, 0.5432], ["Si", 0.333, 0.4991, 0.5433], ["Si", 0.4999, 0.8334, 0.5435], ["Si", 0.5, 0.3331, 0.5431], ["Si", 0.6668, 0.6675, 0.5436], ["Si", 0.8321, 0.9989, 0.5436], ["Si", 0.6652, 0.1659, 0.544], ["Si", 0.8326, 0.5003, 0.5424], ["Si", 0.9996, 0.8338, 0.5437], ["Si", 0.9993, 0.3315, 0.5431], ["C", 0.1667, 0.5, 0.5296], ["C", 0.3333, 0.8333, 0.5296], ["C", 0.1667, 1.0, 0.5296], ["C", 0.3333, 0.3333, 0.5296], ["C", 0.5, 0.6667, 0.5296], ["C", 0.5, 0.1667, 0.5296], ["C", 0.6667, 0.5, 0.5296], ["C", 0.8333, 0.8333, 0.5296], ["C", 0.6667, 1.0, 0.5296], ["C", 0.8333, 0.3333, 0.5296], ["C", 0.0, 0.6667, 0.5296], ["C", 0.0, 0.1667, 0.5296], ["Si", 0.1667, 0.5, 0.4882], ["Si", 0.3333, 0.8333, 0.4882], ["Si", 0.1667, 1.0, 0.4882], ["Si", 0.3333, 0.3333, 0.4882], ["Si", 0.5, 0.6667, 0.4882], ["Si", 0.5, 0.1667, 0.4882], ["Si", 0.6667, 0.5, 0.4882], ["Si", 0.8333, 0.8333, 0.4882], ["Si", 0.6667, 1.0, 0.4882], ["Si", 0.8333, 0.3333, 0.4882], ["Si", 0.0, 0.6667, 0.4882], ["Si", 0.0, 0.1667, 0.4882], ["C", 0.1667, 0.6667, 0.4745], ["C", 0.3333, 0.0, 0.4745], ["C", 0.1667, 0.1667, 0.4745], ["C", 0.3333, 0.5, 0.4745], ["C", 0.5, 0.8333, 0.4745], ["C", 0.5, 0.3333, 0.4745], ["C", 0.6667, 0.6667, 0.4745], ["C", 0.8333, 0.0, 0.4745], ["C", 0.6667, 0.1667, 0.4745], ["C", 0.8333, 0.5, 0.4745], ["C", 0.0, 0.8333, 0.4745], ["C", 0.0, 0.3333, 0.4745], ["Si", 0.1667, 0.6667, 0.4333], ["Si", 0.3333, 0.0, 0.4333], ["Si", 0.1667, 0.1667, 0.4333], ["Si", 0.3333, 0.5, 0.4333], ["Si", 0.5, 0.8333, 0.4333], ["Si", 0.5, 0.3333, 0.4333], ["Si", 0.6667, 0.6667, 0.4333], ["Si", 0.8333, 0.0, 0.4333], ["Si", 0.6667, 0.1667, 0.4333], ["Si", 0.8333, 0.5, 0.4333], ["Si", 0.0, 0.8333, 0.4333], ["Si", 0.0, 0.3333, 0.4333], ["C", 1.0, 0.5, 0.4196], ["C", 0.1667, 0.8333, 0.4196], ["C", 0.0, 0.0, 0.4196], ["C", 0.1667, 0.3333, 0.4196], ["C", 0.3333, 0.6667, 0.4196], ["C", 0.3333, 0.1667, 0.4196], ["C", 0.5, 0.5, 0.4196], ["C", 0.6667, 0.8333, 0.4196], ["C", 0.5, 1.0, 0.4196], ["C", 0.6667, 0.3333, 0.4196], ["C", 0.8333, 0.6667, 0.4196], ["C", 0.8333, 0.1667, 0.4196], ["Si", 1.0, 0.5, 0.3783], ["Si", 0.1667, 0.8333, 0.3783], ["Si", 0.0, 0.0, 0.3783], ["Si", 0.1667, 0.3333, 0.3783], ["Si", 0.3333, 0.6667, 0.3783], ["Si", 0.3333, 0.1667, 0.3783], ["Si", 0.5, 0.5, 0.3783], ["Si", 0.6667, 0.8333, 0.3783], ["Si", 0.5, 1.0, 0.3783], ["Si", 0.6667, 0.3333, 0.3783], ["Si", 0.8333, 0.6667, 0.3783], ["Si", 0.8333, 0.1667, 0.3783], ["C", 0.1667, 0.6667, 0.3645], ["C", 0.3333, 0.0, 0.3645], ["C", 0.1667, 0.1667, 0.3645], ["C", 0.3333, 0.5, 0.3645], ["C", 0.5, 0.8333, 0.3645], ["C", 0.5, 0.3333, 0.3645], ["C", 0.6667, 0.6667, 0.3645], ["C", 0.8333, 0.0, 0.3645], ["C", 0.6667, 0.1667, 0.3645], ["C", 0.8333, 0.5, 0.3645], ["C", 0.0, 0.8333, 0.3645], ["C", 0.0, 0.3333, 0.3645], ["H", 0.1667, 0.6667, 0.3412], ["H", 0.3333, 0.0, 0.3412], ["H", 0.1667, 0.1667, 0.3412], ["H", 0.3333, 0.5, 0.3412], ["H", 0.5, 0.8333, 0.3412], ["H", 0.5, 0.3333, 0.3412], ["H", 0.6667, 0.6667, 0.3412], ["H", 0.8333, 0.0, 0.3412], ["H", 0.6667, 0.1667, 0.3412], ["H", 0.8333, 0.5, 0.3412], ["H", 0.0, 0.8333, 0.3412], ["H", 0.0, 0.3333, 0.3412], ["Si", 0.0072, 0.5003, 0.9991], ["Si", 0.1694, 0.8331, 0.9996], ["Si", 0.0024, 0.0056, 1.0], ["Si", 0.1661, 0.3324, 0.0013], ["Si", 0.3348, 0.6661, 0.001], ["Si", 0.3319, 0.1681, 0.0006], ["Si", 0.5013, 0.4983, 0.9993], ["Si", 0.6762, 0.837, 0.9991], ["Si", 0.4986, 0.9991, 0.0018], ["Si", 0.6624, 0.3272, 0.0006], ["Si", 0.8414, 0.6653, 0.9983], ["Si", 0.83, 0.1691, 0.9998], ["C", 0.1682, 0.667, 0.0145], ["C", 0.3322, 0.0012, 0.0138], ["C", 0.1674, 0.1674, 0.0145], ["C", 0.3353, 0.4992, 0.0135], ["C", 0.5055, 0.8331, 0.0136], ["C", 0.5001, 0.3335, 0.0142], ["C", 0.6714, 0.6664, 0.0115], ["C", 0.8359, 0.0038, 0.0135], ["C", 0.6646, 0.1652, 0.015], ["C", 0.8353, 0.4965, 0.012], ["C", 0.0017, 0.8357, 0.0126], ["C", 0.0003, 0.3333, 0.0137], ["Si", 0.1665, 0.6665, 0.055], ["Si", 0.3326, 0.0002, 0.055], ["Si", 0.1666, 0.1665, 0.0553], ["Si", 0.3338, 0.4998, 0.0548], ["Si", 0.5016, 0.8333, 0.0548], ["Si", 0.4998, 0.3331, 0.0551], ["Si", 0.6677, 0.6666, 0.0541], ["Si", 0.8335, 0.0007, 0.0547], ["Si", 0.6662, 0.1664, 0.0554], ["Si", 0.8339, 0.4993, 0.0542], ["Si", 0.0001, 0.8338, 0.0543], ["Si", 0.9998, 0.3335, 0.0549], ["C", 0.1667, 0.5, 0.0686], ["C", 0.3333, 0.8333, 0.0686], ["C", 0.1667, 1.0, 0.0686], ["C", 0.3333, 0.3333, 0.0686], ["C", 0.5, 0.6667, 0.0686], ["C", 0.5, 0.1667, 0.0686], ["C", 0.6667, 0.5, 0.0686], ["C", 0.8333, 0.8333, 0.0686], ["C", 0.6667, 1.0, 0.0686], ["C", 0.8333, 0.3333, 0.0686], ["C", 0.0, 0.6667, 0.0686], ["C", 0.0, 0.1667, 0.0686], ["Si", 0.1667, 0.5, 0.1099], ["Si", 0.3333, 0.8333, 0.1099], ["Si", 0.1667, 1.0, 0.1099], ["Si", 0.3333, 0.3333, 0.1099], ["Si", 0.5, 0.6667, 0.1099], ["Si", 0.5, 0.1667, 0.1099], ["Si", 0.6667, 0.5, 0.1099], ["Si", 0.8333, 0.8333, 0.1099], ["Si", 0.6667, 1.0, 0.1099], ["Si", 0.8333, 0.3333, 0.1099], ["Si", 0.0, 0.6667, 0.1099], ["Si", 0.0, 0.1667, 0.1099], ["C", 0.1667, 0.6667, 0.1237], ["C", 0.3333, 0.0, 0.1237], ["C", 0.1667, 0.1667, 0.1237], ["C", 0.3333, 0.5, 0.1237], ["C", 0.5, 0.8333, 0.1237], ["C", 0.5, 0.3333, 0.1237], ["C", 0.6667, 0.6667, 0.1237], ["C", 0.8333, 0.0, 0.1237], ["C", 0.6667, 0.1667, 0.1237], ["C", 0.8333, 0.5, 0.1237], ["C", 0.0, 0.8333, 0.1237], ["C", 0.0, 0.3333, 0.1237], ["Si", 0.1667, 0.6667, 0.1649], ["Si", 0.3333, 0.0, 0.1649], ["Si", 0.1667, 0.1667, 0.1649], ["Si", 0.3333, 0.5, 0.1649], ["Si", 0.5, 0.8333, 0.1649], ["Si", 0.5, 0.3333, 0.1649], ["Si", 0.6667, 0.6667, 0.1649], ["Si", 0.8333, 0.0, 0.1649], ["Si", 0.6667, 0.1667, 0.1649], ["Si", 0.8333, 0.5, 0.1649], ["Si", 0.0, 0.8333, 0.1649], ["Si", 0.0, 0.3333, 0.1649], ["C", 1.0, 0.5, 0.1785], ["C", 0.1667, 0.8333, 0.1785], ["C", 0.0, 0.0, 0.1785], ["C", 0.1667, 0.3333, 0.1785], ["C", 0.3333, 0.6667, 0.1785], ["C", 0.3333, 0.1667, 0.1785], ["C", 0.5, 0.5, 0.1785], ["C", 0.6667, 0.8333, 0.1785], ["C", 0.5, 1.0, 0.1785], ["C", 0.6667, 0.3333, 0.1785], ["C", 0.8333, 0.6667, 0.1785], ["C", 0.8333, 0.1667, 0.1785], ["Si", 1.0, 0.5, 0.2198], ["Si", 0.1667, 0.8333, 0.2198], ["Si", 0.0, 0.0, 0.2198], ["Si", 0.1667, 0.3333, 0.2198], ["Si", 0.3333, 0.6667, 0.2198], ["Si", 0.3333, 0.1667, 0.2198], ["Si", 0.5, 0.5, 0.2198], ["Si", 0.6667, 0.8333, 0.2198], ["Si", 0.5, 1.0, 0.2198], ["Si", 0.6667, 0.3333, 0.2198], ["Si", 0.8333, 0.6667, 0.2198], ["Si", 0.8333, 0.1667, 0.2198], ["C", 0.1667, 0.6667, 0.2336], ["C", 0.3333, 0.0, 0.2336], ["C", 0.1667, 0.1667, 0.2336], ["C", 0.3333, 0.5, 0.2336], ["C", 0.5, 0.8333, 0.2336], ["C", 0.5, 0.3333, 0.2336], ["C", 0.6667, 0.6667, 0.2336], ["C", 0.8333, 0.0, 0.2336], ["C", 0.6667, 0.1667, 0.2336], ["C", 0.8333, 0.5, 0.2336], ["C", 0.0, 0.8333, 0.2336], ["C", 0.0, 0.3333, 0.2336], ["H", 0.1667, 0.6667, 0.2569], ["H", 0.3333, 0.0, 0.2569], ["H", 0.1667, 0.1667, 0.2569], ["H", 0.3333, 0.5, 0.2569], ["H", 0.5, 0.8333, 0.2569], ["H", 0.5, 0.3333, 0.2569], ["H", 0.6667, 0.6667, 0.2569], ["H", 0.8333, 0.0, 0.2569], ["H", 0.6667, 0.1667, 0.2569], ["H", 0.8333, 0.5, 0.2569], ["H", 0.0, 0.8333, 0.2569], ["H", 0.0, 0.3333, 0.2569], ["O", 0.5021, 0.4751, 0.9638], ["O", 0.6712, 0.504, 0.6821], ["Be", 0.8792, 0.9517, 0.9418], ["O", 0.8053, 0.5571, 0.7896], ["O", 0.4937, 0.635, 0.68], ["O", 0.4867, 0.5244, 0.7254], ["Be", 0.0857, 0.1553, 0.6516], ["Ba", 0.373, 0.0567, 0.9173], ["Be", 0.3018, 0.9157, 0.7158], ["O", 0.7124, 0.8525, 0.9628], ["O", 0.2646, 0.2583, 0.7323], ["O", 0.2931, 0.6997, 0.8927], ["O", 0.0964, 0.1401, 0.6841], ["Be", 0.045, 0.6735, 0.9498], ["Be", 0.2012, 0.3243, 0.8999], ["O", 0.0355, 0.5124, 0.9626], ["Be", 0.0984, 0.4395, 0.761], ["Be", 0.4496, 0.8166, 0.896], ["Be", 0.8844, 0.5285, 0.8686], ["Ba", 0.6318, 0.2609, 0.7739], ["O", 0.7663, 0.4186, 0.8892], ["O", 0.7293, 0.7683, 0.8731], ["Be", 0.6351, 0.4407, 0.8981], ["O", 0.3037, 0.9471, 0.6812], ["O", 0.1688, 0.8189, 0.9642], ["Be", 0.425, 0.4572, 0.8608], ["O", 0.9117, 0.8504, 0.9199], ["O", 0.0945, 0.3956, 0.8345], ["Be", 0.4978, 0.8881, 0.7517], ["O", 0.2087, 0.731, 0.7195], ["Be", 0.6952, 0.989, 0.6519], ["O", 0.6676, 0.1647, 0.9166], ["O", 0.5041, 0.8164, 0.8204], ["Be", 0.8327, 0.5031, 0.8178], ["Be", 0.3502, 0.7409, 0.8023], ["O", 0.139, 0.9513, 0.8856], ["Be", 0.0341, 0.6373, 0.7275], ["O", 0.5524, 0.813, 0.7262], ["Ba", 0.548, 0.189, 0.6777], ["O", 0.8099, 0.1782, 0.965], ["Be", 0.8343, 0.9047, 0.8908], ["O", 0.1775, 0.3148, 0.6353], ["Be", 0.7159, 0.6395, 0.8499], ["O", 0.2438, 0.292, 0.8074], ["Be", 0.3119, 0.5776, 0.9069], ["O", 0.3637, 0.7623, 0.7694], ["Be", 0.5129, 0.494, 0.6896], ["O", 0.5016, 0.8492, 0.9269], ["O", 0.6828, 0.6937, 0.8194], ["Be", 0.2208, 0.3682, 0.8361], ["Be", 0.9061, 0.1373, 0.8572], ["O", 0.1194, 0.8252, 0.7865], ["O", 0.4723, 0.9908, 0.634], ["O", 0.3489, 0.6595, 0.6343], ["O", 0.9344, 0.5345, 0.7016], ["O", 0.8042, 0.131, 0.6349], ["Be", 0.8244, 0.6233, 0.7565], ["O", 0.0769, 0.074, 0.7711], ["Be", 0.1608, 0.1829, 0.9502], ["Be", 0.3583, 0.3402, 0.6463], ["Be", 0.4172, 0.8272, 0.9545], ["O", 0.4859, 0.9862, 0.9665], ["Be", 0.2452, 0.6595, 0.7463], ["O", 0.6846, 0.5933, 0.9181], ["O", 0.5202, 0.4578, 0.7818], ["O", 0.0084, 0.0145, 0.6335], ["Ba", 0.1666, 0.5301, 0.6796], ["O", 0.4111, 0.5275, 0.8302], ["Be", 0.1212, 0.6855, 0.7886], ["Be", 0.5387, 0.6863, 0.8245], ["Be", 0.4979, 0.6699, 0.6475], ["O", 0.8741, 0.6626, 0.9628], ["Be", 0.1154, 0.2205, 0.7851], ["Be", 0.1188, 0.5469, 0.8401], ["Be", 0.1218, 0.4339, 0.9476], ["Be", 0.4949, 0.3229, 0.9528], ["O", 0.6783, 0.366, 0.6335], ["O", 0.4587, 0.5844, 0.9068], ["Ba", 0.9984, 0.898, 0.824], ["O", 0.5512, 0.9412, 0.8768], ["O", 0.326, 0.1871, 0.9644], ["Be", 0.7787, 0.5082, 0.7066], ["Be", 0.5127, 0.6726, 0.7122], ["Be", 0.9684, 0.3053, 0.8118], ["Be", 0.6091, 0.9735, 0.8022], ["Be", 0.0384, 0.8319, 0.906], ["Be", 0.3262, 0.4226, 0.7359], ["O", 0.1997, 0.6636, 0.816], ["Be", 0.3977, 0.4212, 0.8031], ["O", 0.8765, 0.139, 0.8244], ["O", 0.1757, 0.826, 0.6334], ["O", 0.2677, 0.3436, 0.8686], ["O", 0.7756, 0.9788, 0.9146], ["Be", 0.1301, 0.6527, 0.8927], ["O", 0.4884, 0.5005, 0.6328], ["Be", 0.6938, 0.1995, 0.9495], ["O", 0.0496, 0.6987, 0.9155], ["O", 0.6567, 0.0059, 0.6826], ["O", 0.3451, 0.1951, 0.633], ["O", 0.6441, 0.8295, 0.6349], ["Be", 0.7139, 0.5118, 0.6495], ["Be", 0.5168, 0.5052, 0.9292], ["O", 0.63, 0.2964, 0.9647], ["Ba", 0.0243, 0.8518, 0.6776], ["O", 0.1595, 0.1799, 0.9159], ["Be", 0.1916, 0.1061, 0.7469], ["Be", 0.0961, 0.0684, 0.8903], ["O", 0.1567, 0.325, 0.9652], ["Be", 0.1006, 0.855, 0.755], ["O", 0.8275, 0.6547, 0.6344], ["O", 0.374, 0.3449, 0.6801], ["Be", 0.5547, 0.9341, 0.7071], ["O", 0.076, 0.5732, 0.7621], ["O", 0.8415, 0.6009, 0.8447], ["Be", 0.5961, 0.5308, 0.7492], ["O", 0.1722, 0.4392, 0.9158], ["Be", 0.8201, 0.6937, 0.9341], ["O", 0.4703, 0.9881, 0.7268], ["Be", 0.3213, 0.916, 0.6501], ["Be", 0.7609, 0.2774, 0.8933], ["O", 0.7171, 0.6907, 0.7606], ["O", 0.6366, 0.9978, 0.7709], ["Be", 0.6158, 0.639, 0.8916], ["O", 0.9615, 0.0452, 0.8725], ["O", 0.0274, 0.3021, 0.779], ["O", 0.6034, 0.0779, 0.8254], ["O", 0.3387, 0.6727, 0.9657], ["O", 0.0128, 0.0353, 0.9638], ["Be", 0.5388, 0.9425, 0.8446], ["Be", 0.6951, 0.0559, 0.896], ["Ba", 0.827, 0.959, 0.7444], ["O", 0.2307, 0.4935, 0.7391], ["O", 0.8012, 0.1869, 0.8719], ["O", 0.208, 0.9807, 0.7345], ["O", 0.4966, 0.3419, 0.9188], ["Be", 0.6824, 0.6077, 0.7916], ["O", 0.5814, 0.5008, 0.8687], ["O", 0.7065, 0.4736, 0.7371], ["Be", 0.2417, 0.2364, 0.6984], ["Be", 0.6516, 0.8926, 0.9361], ["Be", 0.7651, 0.1973, 0.8349], ["O", 0.043, 0.5677, 0.8668], ["O", 0.9651, 0.7324, 0.7386], ["O", 0.8331, 0.3541, 0.8189]]}, "definitions": "The barrier for holes is the channel's valence edge less the insulator's, and that for electrons is the insulator's conduction edge less the channel's. By our own rule, the glass's valence edge passes over one filled level for every 20 anions, which in oxides usually puts it 0.2 to 0.7 eV under the highest, and with nitrogen can put it further. Its conduction edge passes over up to as many empty levels that are spread over fewer than ten atoms.", "run_times": ["r²SCAN and HSE06 on the channel's crystal (8 atoms): 8 s on 16 vCPUs (Intel Xeon).", "melt, quench and vibrations of the glass with PET-MAD, 6 runs (142 atoms): 3,108 to 4,304 s each on 4 vCPUs (AMD EPYC).", "r²SCAN relaxation of the glass in the DFT code, 6 runs (142 atoms): 207 to 652 s each on 16 vCPUs (Intel Xeon).", "levels of the glass in the DFT code, once with HSE06 and twice with dielectric-dependent PBE0, 6 runs (142 atoms): 235 to 383 s each on 16 vCPUs (Intel Xeon).", "melt and quench of the insulator on the channel with PET-MAD, 10 runs (312 atoms): 708 to 2,829 s each on 16 vCPUs (AMD EPYC, Intel Xeon).", "r²SCAN relaxation of the stack in the DFT code, 10 runs (408 atoms): 236 to 445 s each on 16 vCPUs (Intel Xeon)."]}